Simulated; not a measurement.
{"formula": "BaIr2Si2", "space_group": "I4/mmm", "property": "orbital make-up of the electronic states", "method": {"name": "r²SCAN, with Löwdin's projections of the states", "program": "our DFT code", "known_error": "In our tests on 61 crystals, our DFT code and VASP agreed within 0.05 eV on a centre and 1 point on a share nine times in ten, but another choice of orbitals often changes a share by 10 to 60% of itself, and typically moves a centre by 0.1 eV, or by 0.3 for an early metal's d and 0.7 for a metal's p."}, "notes": ["Our DFT code projects the states on free atoms' orbitals, made orthogonal by Löwdin's method, and our own script averages over energy, so counts and shares are approximate.", "A shell's centre is the mean energy of the middle 80% of its filled states, over all its element's atoms, and its marks are the means around their 10% and 90% points. Its count includes its share of the bonds, so a formally empty shell has one too.", "Energies are from the Fermi level, and states are counted down to −12 eV, or −17 for Ba 5p and Si 3p. A shell may have gaps between its marks, so its centre is a mean and needn't be a level. Weight in a distant band can pull a mark far out, and the centre too.", "Densities of states are of both spins, and are converged to about 5%, except beside narrow peaks and in dips. Those at the Fermi level are averaged over about 0.1 eV, so beside a steep edge they take in its tail.", "The rest of the states lies in shells that aren't named, such as most elements' outer s, or in no orbital, as between the atoms. Most metals' empty p shells aren't projected on, so their neighbours' counts and shares take in part of that weight.", "The empty d shell of Ba is projected on for the shares, and not for the counts.", "The d shell of Ba is wide enough to take in part of the neighbours' states, so its weight at the Fermi level can be too high.", "These states are calculated without spin–orbit coupling, which would split Ba 5p and Ir 5d."], "caution": "The crystal's structure or ground state is in some doubt; see the notes after the results.", "values": {"filled_shells": {"Ba 5p": {"electrons_per_atom": 6.0, "centre_eV": -13.69, "lower_mark_eV": -14.0, "upper_mark_eV": -12.7}, "Ir 5d": {"electrons_per_atom": 8.2, "centre_eV": -3.63, "lower_mark_eV": -6.3, "upper_mark_eV": -1.6}, "Si 3p": {"electrons_per_atom": 3.0, "centre_eV": -3.87, "lower_mark_eV": -7.0, "upper_mark_eV": -1.1}}, "states_at_the_fermi_level_per_eV_per_atom": 0.2, "mean_states_per_eV_per_atom_in_ranges_from_the_fermi_level": {"−1.5 to 0 eV": 0.35, "−0.3 to 0 eV": 0.21, "0 to 0.3 eV": 0.23, "0 to 1.5 eV": 0.5}, "shares_at_the_fermi_level_percent": {"Si 3p": 33, "Ir 5d": 32, "Ba 5d": 18, "the rest": 18}, "states_at_the_fermi_level_per_eV_per_atom_of_its_element": {"Ba 5d": 0.18, "Ir 5d": 0.16, "Si 3p": 0.17}}, "structure": {"cell": {"a": 4.119, "c": 12.096}, "sites": [["Ba", "2a", 0, 0, 0], ["Ir", "4d", 0, 0.5, 0.25], ["Si", "4e", 0, 0, 0.3471]], "relaxed_in": "r²SCAN", "starting_structure": "a calculated one from the Open Quantum Materials Database"}, "ground_state": {"method": "r²SCAN", "program": "our DFT code", "energy_above_hull_meV_per_atom": 57, "magnetic_order": "none"}, "notes_on_the_results": {"notes": ["Within 1.5 eV of the Fermi level the density of states, per eV and atom and averaged over about 0.1 eV, is highest (0.88) at +1.20 eV. Within 1.5 eV of the Fermi level it is lowest (0.20) at −0.05 eV.", "The remaining notes are on the crystal's structure and ground state.", "The crystal lies 57 meV per atom above another structure of this formula, one from the Materials Project in space group P2_1/c."]}, "run_times": {"this_property": ["Our DFT code, r²SCAN single point with density of states, 2 runs (5 atoms, 9×9×9 k-mesh, 17×17×17 k-mesh for the density of states): 14 to 17 s each on 16 vCPUs (Intel Xeon).", "Of these, the runs added for the analysis of the shells (methods run: r²SCAN) used 3.7 vCPU-minutes.", "Of these, the runs added for the analysis of the Fermi level (methods run: r²SCAN) used 4.5 vCPU-minutes.", "A calculation may also rest on runs that weren't added for it."]}}